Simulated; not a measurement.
{"formula": "Zr2Pt2GaBi", "space_group": "I-42d", "property": "point defect", "of": {"defect": "O on Bi's site"}, "method": {"name": "HSE06 supercell at one k-point, with the atoms held where r²SCAN left them after a search in PBEsol, and corrected for its size", "program": "VASP 6.6.1, with our DFT code for the band gap and the permittivities, and pydefect 0.10.1 for the correction"}, "notes": ["This method has missed carriers that trap themselves on low-spin Co in its oxides, so it may miss one on Pt here, and a level near a band edge may in truth be deeper.", "Only the nearest neighbours are listed, so longer bonds may be left out.", "The remaining notes are on the crystal's structure and ground state.", "In an intermetallic compound, boride, carbide or silicide of a transition metal, the gap in r²SCAN can be too wide as well as too narrow.", "With spin–orbit coupling a gap in r²SCAN is usually too narrow, so it needn't be nearer the real one than the gap without."], "caution": "Some of these results are doubtful; see the notes after them.", "structure": {"cell": {"a": 6.359, "c": 12.672}, "sites": [["Zr", "8c", 0, 0, 0.2442], ["Pt", "8d", 0.2343, 0.25, 0.125], ["Ga", "4a", 0, 0, 0], ["Bi", "4b", 0, 0, 0.5]], "relaxed_in": "r²SCAN", "starting_structure": "a calculated one from the Open Quantum Materials Database"}, "values": {"host_band_gap_eV": 1.25}, "ground_state": {"method": "r²SCAN", "program": "our DFT code", "energy_above_hull_meV_per_atom": 0, "magnetic_order": "none"}, "notes_on_the_results": {"notes": ["Charges from +1 to −3 were calculated, in a supercell of 60 atoms whose images lie 11.9 Å apart. There, at one mean-value k-point, away from Γ, VASP relaxed 24 defect structures with PBEsol, and then, with r²SCAN, the best at each charge that the defect held. A relaxation stops, often at its first step in the second functional, once it is predicted to gain under 4 meV more in the first or 8 meV in the second, and that gain is counted. One that runs out of steps may have up to 50 meV left. The size correction (after Kumagai and Oba) uses a static permittivity of 22.", "VASP then ran HSE06 on four of the defect's structures and on the perfect cell, with the atoms held. Those are the states that were stable in r²SCAN or might become so, and the hybrid hasn't tested any other charge. The valence-band top is the perfect cell's highest level, moved by r²SCAN's step from its k-point to the true top, and the gap of 1.2 eV is HSE06's by our DFT code. These values leave out spin–orbit coupling, which narrows the ground state's gap by 0.14 eV.", "The study in r²SCAN has these doubts. At a charge of −2 the search missed a lower structure, that of the next charge, so its energy and levels aren't settled. That charge may be the lowest in mid-gap, so the energy there isn't settled. The hybrid ran only on its structures, so a level beside a charge of −2 isn't settled here either.", "A carrier is widely spread in the hybrid. In so small a cell its exchange with itself and the size correction then make its level too deep, so that isn't settled. In our tests such acceptors came out 0.15 to 0.35 eV deeper than measured.", "As the Fermi level rises through the gap, the defect's charge seems to go from 0 to −1, then −3. (0/−1) isn't settled, and came out 0.47 eV above the valence-band top and 0.78 eV below the conduction-band bottom. (−1/−3) isn't settled, and came out 0.90 eV above the valence-band top and 0.35 eV below the conduction-band bottom. It takes more than one electron at once, but there the charge −2 lies 0.00 eV higher, so near that a negative U isn't shown. No positive state was found to be stable in the gap.", "Counting from the valence-band top, the study from r²SCAN's energies, in the same gap, has (0/−1) at 0.32 eV; (−1/−3) at 0.87 eV. Not all of that study's levels are settled.", "At a charge of 0, with one unpaired electron and 53% of the atoms' spin on three Zr and one Pt, it has 3 Zr at 2.04 to 3.19 Å and 1 Pt at 2.36 Å, where Bi had 4 Pt at 2.81 Å and 6 Zr at 3.18 to 3.24 Å (of which 3 Zr are now 3.93 to 4.42 Å away and 3 Pt are now 3.03 to 4.25 Å away), and lies 1.6 Å off the site. At a charge of −1, it has 3 Zr at 2.04 to 3.17 Å and 1 Pt at 2.36 Å, where Bi had 4 Pt at 2.81 Å and 6 Zr at 3.18 to 3.24 Å (of which 3 Zr are now 3.96 to 4.45 Å away and 3 Pt are now 3.03 to 4.25 Å away), and lies 1.6 Å off the site. At a charge of −3, it has 3 Zr at 2.09 to 2.21 Å and 1 Pt at 2.56 Å, where Bi had 4 Pt at 2.81 Å and 6 Zr at 3.18 to 3.24 Å (of which 3 Zr are now 4.17 to 4.65 Å away and 3 Pt are now 3.12 to 4.50 Å away), and lies 1.8 Å off the site, and one Zr atom has moved 0.9 Å towards the defect's site.", "At a charge of 0 a carrier has a wide orbital, which in so small a cell gains up to 0.10 eV too much by exchange with itself, so it may be bound that much less."], "on_the_method": {"known_error": "Twenty donors' levels were 0.13 eV from measured ones on average, but the eight deeper than 0.1 eV were 0.3 off and the worst 1.2."}}, "run_times": {"this_property": ["Our DFT code, r²SCAN single point (12 atoms, 32 k-points): 12 s on 4 vCPUs (AMD EPYC).", "Our DFT code, HSE06 single point with band energies (12 atoms, 75 k-points, bands at 1 k-point): 83 s on 16 vCPUs (AMD EPYC).", "Our DFT code, r²SCAN single point with band energies (12 atoms, 75 k-points, bands at 4 k-points): 15 s on 4 vCPUs (AMD EPYC).", "Our DFT code, r²SCAN DFPT Γ-point phonons, permittivity and Born charges with their ground state (12 atoms, 5×5×5 k-mesh, further k-points of its own for the field's response): 84 s on 16 vCPUs (AMD EPYC).", "pydefect, finite-size charge corrections, 29 runs: 2 to 3 s each on 4 vCPUs (AMD EPYC), summing to 73 s.", "Its runs, timed or not, include those on the perfect crystal, and the semilocal search for the defect's structures."]}}